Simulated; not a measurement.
{"formula": "K4(CO3)2·3H2O", "space_group": "C2/c", "property": "infrared spectrum", "method": {"name": "r²SCAN+rVV10, from the harmonic vibrations at Γ and the Born charges, with the response to a field in r²SCAN", "program": "dft", "known_error": "In our tests of r²SCAN on 200 measured infrared and Raman lines of 41 crystals, half of the frequencies were within 1.6% and nine in ten within 7%, soft ones worst, but no intensity was compared with a measurement."}, "notes": ["By symmetry, the optical modes are 30Ag + 33Bg, seen in Raman spectra alone; and 29Au + 31Bu, seen in infrared spectra alone.", "Only a few kinds of bond are examined in naming a mode's motion, so it may also stretch others.", "The lines are at their harmonic, transverse frequencies. Stability away from Γ wasn't calculated. Intensities are areas, averaged over directions and for a mole of the formula as it's written. A relative one has the largest as 100, and is null where symmetry forbids the line. Brackets give the direction of the field that is absorbed. Only the main shares of the kinetic energy are given.", "Harmonic stretches of bonds to H lie several per cent above the real ones.", "The remaining notes are on the crystal's structure and ground state.", "The gap in r²SCAN+rVV10 is typically 20 to 30% too narrow, by our tests."], "caution": "Some of these results are doubtful; see the notes after them.", "values": {"infrared_active_lines": 60, "strongest_line_cm-1": 1372, "its_intensity_km_per_mol": 3090, "total_intensity_km_per_mol": 17976, "highest_polar_longitudinal_frequency_cm-1": 3391, "lines": [{"frequency_cm-1": 33, "symmetry": "Bu (⊥ b)", "relative_intensity": 0, "raman_active": false, "kinetic_energy": "O 86%", "motion": "shifts H₂O groups"}, {"frequency_cm-1": 63, "symmetry": "Bg", "relative_intensity": null, "raman_active": true, "kinetic_energy": "O 66%, K 30%"}, {"frequency_cm-1": 64, "symmetry": "Bu (⊥ b)", "relative_intensity": 0, "raman_active": false, "kinetic_energy": "O 56%, K 38%"}, {"frequency_cm-1": 71, "symmetry": "Ag", "relative_intensity": null, "raman_active": true, "kinetic_energy": "K 51%, O 45%"}, {"frequency_cm-1": 75, "symmetry": "Bg", "relative_intensity": null, "raman_active": true, "kinetic_energy": "O 52%, K 38%"}, {"frequency_cm-1": 78, "symmetry": "Au (∥ b)", "relative_intensity": 0, "raman_active": false, "kinetic_energy": "K 49%, O 43%"}, {"frequency_cm-1": 87, "symmetry": "Bg", "relative_intensity": null, "raman_active": true, "kinetic_energy": "O 49%, K 43%"}, {"frequency_cm-1": 90, "symmetry": "Ag", "relative_intensity": null, "raman_active": true, "kinetic_energy": "K 53%, O 41%"}, {"frequency_cm-1": 93, "symmetry": "Bu (⊥ b)", "relative_intensity": 0, "raman_active": false, "kinetic_energy": "O 61%, K 35%"}, {"frequency_cm-1": 96, "symmetry": "Au (∥ b)", "relative_intensity": 0, "raman_active": false, "kinetic_energy": "K 50%, O 43%"}, {"frequency_cm-1": 99, "symmetry": "Bg", "relative_intensity": null, "raman_active": true, "kinetic_energy": "K 49%, O 47%"}, {"frequency_cm-1": 108, "symmetry": "Bg", "relative_intensity": null, "raman_active": true, "kinetic_energy": "K 68%, O 30%"}, {"frequency_cm-1": 110, "symmetry": "Ag", "relative_intensity": null, "raman_active": true, "kinetic_energy": "K 71%, O 25%"}, {"frequency_cm-1": 110, "symmetry": "Au (∥ b)", "relative_intensity": 0, "raman_active": false, "kinetic_energy": "K 71%, O 27%"}, {"frequency_cm-1": 110, "symmetry": "Ag", "relative_intensity": null, "raman_active": true, "kinetic_energy": "K 57%, O 36%"}, {"frequency_cm-1": 114, "symmetry": "Bu (⊥ b)", "relative_intensity": 0, "raman_active": false, "kinetic_energy": "O 77%, K 20%"}, {"frequency_cm-1": 116, "symmetry": "Bg", "relative_intensity": null, "raman_active": true, "kinetic_energy": "K 61%, O 36%"}, {"frequency_cm-1": 118, "symmetry": "Bu (⊥ b)", "relative_intensity": 0, "raman_active": false, "kinetic_energy": "K 67%, O 31%"}, {"frequency_cm-1": 119, "symmetry": "Bg", "relative_intensity": null, "raman_active": true, "kinetic_energy": "O 49%, K 49%"}, {"frequency_cm-1": 121, "symmetry": "Ag", "relative_intensity": null, "raman_active": true, "kinetic_energy": "O 56%, K 39%"}, {"frequency_cm-1": 124, "symmetry": "Au (∥ b)", "relative_intensity": 0, "raman_active": false, "kinetic_energy": "O 55%, K 37%"}, {"frequency_cm-1": 129, "symmetry": "Bu (⊥ b)", "relative_intensity": 0, "raman_active": false, "kinetic_energy": "K 63%, O 34%"}, {"frequency_cm-1": 129, "symmetry": "Bg", "relative_intensity": null, "raman_active": true, "kinetic_energy": "O 59%, K 32%"}, {"frequency_cm-1": 134, "symmetry": "Au (∥ b)", "relative_intensity": 4, "raman_active": false, "kinetic_energy": "O 61%, K 33%"}, {"frequency_cm-1": 135, "symmetry": "Bg", "relative_intensity": null, "raman_active": true, "kinetic_energy": "K 65%, O 29%"}, {"frequency_cm-1": 137, "symmetry": "Ag", "relative_intensity": null, "raman_active": true, "kinetic_energy": "O 67%, K 29%"}, {"frequency_cm-1": 143, "symmetry": "Au (∥ b)", "relative_intensity": 0, "raman_active": false, "kinetic_energy": "K 69%, O 29%"}, {"frequency_cm-1": 143, "symmetry": "Bu (⊥ b)", "relative_intensity": 0, "raman_active": false, "kinetic_energy": "K 73%, O 24%"}, {"frequency_cm-1": 148, "symmetry": "Ag", "relative_intensity": null, "raman_active": true, "kinetic_energy": "O 64%, K 30%"}, {"frequency_cm-1": 149, "symmetry": "Bg", "relative_intensity": null, "raman_active": true, "kinetic_energy": "O 61%, K 36%"}, {"frequency_cm-1": 149, "symmetry": "Bu (⊥ b)", "relative_intensity": 0, "raman_active": false, "kinetic_energy": "K 55%, O 43%"}, {"frequency_cm-1": 153, "symmetry": "Ag", "relative_intensity": null, "raman_active": true, "kinetic_energy": "O 78%, K 15%"}, {"frequency_cm-1": 156, "symmetry": "Au (∥ b)", "relative_intensity": 0, "raman_active": false, "kinetic_energy": "O 53%, K 44%"}, {"frequency_cm-1": 159, "symmetry": "Bu (⊥ b)", "relative_intensity": 4, "raman_active": false, "kinetic_energy": "O 62%, K 35%"}, {"frequency_cm-1": 160, "symmetry": "Ag", "relative_intensity": null, "raman_active": true, "kinetic_energy": "O 53%, K 39%"}, {"frequency_cm-1": 160, "symmetry": "Bg", "relative_intensity": null, "raman_active": true, "kinetic_energy": "O 53%, K 45%"}, {"frequency_cm-1": 166, "symmetry": "Ag", "relative_intensity": null, "raman_active": true, "kinetic_energy": "O 47%, K 46%"}, {"frequency_cm-1": 169, "symmetry": "Bu (⊥ b)", "relative_intensity": 0, "raman_active": false, "kinetic_energy": "K 68%, O 30%"}, {"frequency_cm-1": 170, "symmetry": "Bg", "relative_intensity": null, "raman_active": true, "kinetic_energy": "O 69%, K 28%"}, {"frequency_cm-1": 171, "symmetry": "Au (∥ b)", "relative_intensity": 2, "raman_active": false, "kinetic_energy": "O 75%, K 21%"}, {"frequency_cm-1": 176, "symmetry": "Bg", "relative_intensity": null, "raman_active": true, "kinetic_energy": "K 62%, O 36%"}, {"frequency_cm-1": 177, "symmetry": "Au (∥ b)", "relative_intensity": 1, "raman_active": false, "kinetic_energy": "K 53%, O 43%"}, {"frequency_cm-1": 177, "symmetry": "Ag", "relative_intensity": null, "raman_active": true, "kinetic_energy": "K 51%, O 42%"}, {"frequency_cm-1": 181, "symmetry": "Bu (⊥ b)", "relative_intensity": 8, "raman_active": false, "kinetic_energy": "O 46%, K 46%"}, {"frequency_cm-1": 188, "symmetry": "Bg", "relative_intensity": null, "raman_active": true, "kinetic_energy": "O 55%, K 38%"}, {"frequency_cm-1": 190, "symmetry": "Bu (⊥ b)", "relative_intensity": 2, "raman_active": false, "kinetic_energy": "K 57%, O 40%"}, {"frequency_cm-1": 194, "symmetry": "Au (∥ b)", "relative_intensity": 1, "raman_active": false, "kinetic_energy": "O 81%"}, {"frequency_cm-1": 201, "symmetry": "Ag", "relative_intensity": null, "raman_active": true, "kinetic_energy": "O 86%", "motion": "turns CO₃ groups"}, {"frequency_cm-1": 203, "symmetry": "Bu (⊥ b)", "relative_intensity": 3, "raman_active": false, "kinetic_energy": "O 65%, K 29%"}, {"frequency_cm-1": 212, "symmetry": "Au (∥ b)", "relative_intensity": 0, "raman_active": false, "kinetic_energy": "O 83%", "motion": "turns CO₃ groups"}, {"frequency_cm-1": 217, "symmetry": "Bg", "relative_intensity": null, "raman_active": true, "kinetic_energy": "O 54%, K 42%"}, {"frequency_cm-1": 248, "symmetry": "Bu (⊥ b)", "relative_intensity": 0, "raman_active": false, "kinetic_energy": "O 91%", "motion": "shifts H₂O groups"}, {"frequency_cm-1": 258, "symmetry": "Bu (⊥ b)", "relative_intensity": 5, "raman_active": false, "kinetic_energy": "O 88%", "motion": "shifts H₂O groups"}, {"frequency_cm-1": 263, "symmetry": "Bg", "relative_intensity": null, "raman_active": true, "kinetic_energy": "O 90%"}, {"frequency_cm-1": 263, "symmetry": "Ag", "relative_intensity": null, "raman_active": true, "kinetic_energy": "O 88%", "motion": "shifts H₂O groups"}, {"frequency_cm-1": 266, "symmetry": "Au (∥ b)", "relative_intensity": 0, "raman_active": false, "kinetic_energy": "O 89%", "motion": "shifts H₂O groups"}, {"frequency_cm-1": 273, "symmetry": "Bg", "relative_intensity": null, "raman_active": true, "kinetic_energy": "O 84%", "motion": "shifts H₂O groups"}, {"frequency_cm-1": 282, "symmetry": "Au (∥ b)", "relative_intensity": 4, "raman_active": false, "kinetic_energy": "O 89%", "motion": "shifts H₂O groups"}, {"frequency_cm-1": 288, "symmetry": "Bg", "relative_intensity": null, "raman_active": true, "kinetic_energy": "O 86%", "motion": "shifts H₂O groups"}, {"frequency_cm-1": 292, "symmetry": "Ag", "relative_intensity": null, "raman_active": true, "kinetic_energy": "O 86%"}, {"frequency_cm-1": 293, "symmetry": "Bu (⊥ b)", "relative_intensity": 0, "raman_active": false, "kinetic_energy": "O 84%", "motion": "shifts H₂O groups"}, {"frequency_cm-1": 304, "symmetry": "Au (∥ b)", "relative_intensity": 0, "raman_active": false, "kinetic_energy": "O 89%", "motion": "shifts H₂O groups"}, {"frequency_cm-1": 319, "symmetry": "Ag", "relative_intensity": null, "raman_active": true, "kinetic_energy": "O 87%", "motion": "shifts H₂O groups"}, {"frequency_cm-1": 620, "symmetry": "Bg", "relative_intensity": null, "raman_active": true, "kinetic_energy": "H 98%", "motion": "turns H₂O groups"}, {"frequency_cm-1": 622, "symmetry": "Bu (⊥ b)", "relative_intensity": 0, "raman_active": false, "kinetic_energy": "H 98%", "motion": "turns H₂O groups"}, {"frequency_cm-1": 671, "symmetry": "Bg", "relative_intensity": null, "raman_active": true, "kinetic_energy": "O 88%", "motion": "bends CO₃ groups"}, {"frequency_cm-1": 672, "symmetry": "Au (∥ b)", "relative_intensity": 0, "raman_active": false, "kinetic_energy": "O 83%", "motion": "bends CO₃ groups"}, {"frequency_cm-1": 674, "symmetry": "Bu (⊥ b)", "relative_intensity": 0, "raman_active": false, "kinetic_energy": "O 89%", "motion": "bends CO₃ groups"}, {"frequency_cm-1": 674, "symmetry": "Ag", "relative_intensity": null, "raman_active": true, "kinetic_energy": "O 86%", "motion": "bends CO₃ groups"}, {"frequency_cm-1": 689, "symmetry": "Au (∥ b)", "relative_intensity": 0, "raman_active": false, "kinetic_energy": "O 59%, H 36%", "motion": "bends CO₃ groups"}, {"frequency_cm-1": 695, "symmetry": "Ag", "relative_intensity": null, "raman_active": true, "kinetic_energy": "O 60%, H 35%", "motion": "bends CO₃ groups"}, {"frequency_cm-1": 699, "symmetry": "Bu (⊥ b)", "relative_intensity": 0, "raman_active": false, "kinetic_energy": "O 91%", "motion": "bends CO₃ groups"}, {"frequency_cm-1": 704, "symmetry": "Bg", "relative_intensity": null, "raman_active": true, "kinetic_energy": "O 92%", "motion": "bends CO₃ groups"}, {"frequency_cm-1": 723, "symmetry": "Au (∥ b)", "relative_intensity": 0, "raman_active": false, "kinetic_energy": "H 53%, O 40%"}, {"frequency_cm-1": 723, "symmetry": "Ag", "relative_intensity": null, "raman_active": true, "kinetic_energy": "H 57%, O 38%", "motion": "turns H₂O groups"}, {"frequency_cm-1": 749, "symmetry": "Bu (⊥ b)", "relative_intensity": 4, "raman_active": false, "kinetic_energy": "H 95%", "motion": "turns H₂O groups"}, {"frequency_cm-1": 749, "symmetry": "Au (∥ b)", "relative_intensity": 8, "raman_active": false, "kinetic_energy": "H 95%", "motion": "turns H₂O groups"}, {"frequency_cm-1": 753, "symmetry": "Bg", "relative_intensity": null, "raman_active": true, "kinetic_energy": "H 95%", "motion": "turns H₂O groups"}, {"frequency_cm-1": 766, "symmetry": "Ag", "relative_intensity": null, "raman_active": true, "kinetic_energy": "H 95%", "motion": "turns H₂O groups"}, {"frequency_cm-1": 829, "symmetry": "Bu (⊥ b)", "relative_intensity": 0, "raman_active": false, "kinetic_energy": "H 50%, C 38%"}, {"frequency_cm-1": 844, "symmetry": "Bg", "relative_intensity": null, "raman_active": true, "kinetic_energy": "C 54%, H 30%, O 16%", "motion": "bends CO₃ groups"}, {"frequency_cm-1": 859, "symmetry": "Ag", "relative_intensity": null, "raman_active": true, "kinetic_energy": "C 50%, H 36%", "motion": "bends CO₃ groups"}, {"frequency_cm-1": 862, "symmetry": "Au (∥ b)", "relative_intensity": 0, "raman_active": false, "kinetic_energy": "C 70%, O 18%", "motion": "bends CO₃ groups"}, {"frequency_cm-1": 888, "symmetry": "Bu (⊥ b)", "relative_intensity": 8, "raman_active": false, "kinetic_energy": "H 94%", "motion": "turns H₂O groups"}, {"frequency_cm-1": 890, "symmetry": "Bg", "relative_intensity": null, "raman_active": true, "kinetic_energy": "H 79%", "motion": "turns H₂O groups"}, {"frequency_cm-1": 892, "symmetry": "Bu (⊥ b)", "relative_intensity": 4, "raman_active": false, "kinetic_energy": "H 48%, C 41%"}, {"frequency_cm-1": 894, "symmetry": "Ag", "relative_intensity": null, "raman_active": true, "kinetic_energy": "H 64%, C 27%", "motion": "turns H₂O groups"}, {"frequency_cm-1": 941, "symmetry": "Au (∥ b)", "relative_intensity": 5, "raman_active": false, "kinetic_energy": "H 87%", "motion": "turns H₂O groups"}, {"frequency_cm-1": 943, "symmetry": "Bg", "relative_intensity": null, "raman_active": true, "kinetic_energy": "H 82%", "motion": "turns H₂O groups"}, {"frequency_cm-1": 973, "symmetry": "Au (∥ b)", "relative_intensity": 0, "raman_active": false, "kinetic_energy": "H 95%", "motion": "turns H₂O groups"}, {"frequency_cm-1": 981, "symmetry": "Bg", "relative_intensity": null, "raman_active": true, "kinetic_energy": "H 94%", "motion": "turns H₂O groups"}, {"frequency_cm-1": 1000, "symmetry": "Bu (⊥ b)", "relative_intensity": 0, "raman_active": false, "kinetic_energy": "H 93%", "motion": "turns H₂O groups"}, {"frequency_cm-1": 1004, "symmetry": "Ag", "relative_intensity": null, "raman_active": true, "kinetic_energy": "H 93%", "motion": "turns H₂O groups"}, {"frequency_cm-1": 1076, "symmetry": "Bg", "relative_intensity": null, "raman_active": true, "kinetic_energy": "O 98%", "motion": "stretches C–O symmetrically"}, {"frequency_cm-1": 1076, "symmetry": "Au (∥ b)", "relative_intensity": 0, "raman_active": false, "kinetic_energy": "O 98%", "motion": "stretches C–O symmetrically"}, {"frequency_cm-1": 1077, "symmetry": "Ag", "relative_intensity": null, "raman_active": true, "kinetic_energy": "O 97%", "motion": "stretches C–O symmetrically"}, {"frequency_cm-1": 1077, "symmetry": "Bu (⊥ b)", "relative_intensity": 0, "raman_active": false, "kinetic_energy": "O 96%", "motion": "stretches C–O symmetrically"}, {"frequency_cm-1": 1372, "symmetry": "Bu (⊥ b)", "relative_intensity": 100, "raman_active": false, "kinetic_energy": "C 72%, O 26%", "motion": "stretches C–O antisymmetrically"}, {"frequency_cm-1": 1388, "symmetry": "Bg", "relative_intensity": null, "raman_active": true, "kinetic_energy": "C 72%, O 26%", "motion": "stretches C–O antisymmetrically"}, {"frequency_cm-1": 1389, "symmetry": "Ag", "relative_intensity": null, "raman_active": true, "kinetic_energy": "C 72%, O 26%", "motion": "stretches C–O antisymmetrically"}, {"frequency_cm-1": 1404, "symmetry": "Au (∥ b)", "relative_intensity": 3, "raman_active": false, "kinetic_energy": "C 71%, O 27%", "motion": "stretches C–O antisymmetrically"}, {"frequency_cm-1": 1458, "symmetry": "Bg", "relative_intensity": null, "raman_active": true, "kinetic_energy": "C 72%, O 27%", "motion": "stretches C–O antisymmetrically"}, {"frequency_cm-1": 1468, "symmetry": "Ag", "relative_intensity": null, "raman_active": true, "kinetic_energy": "C 72%, O 28%", "motion": "stretches C–O antisymmetrically"}, {"frequency_cm-1": 1473, "symmetry": "Bu (⊥ b)", "relative_intensity": 47, "raman_active": false, "kinetic_energy": "C 72%, O 27%", "motion": "stretches C–O antisymmetrically"}, {"frequency_cm-1": 1501, "symmetry": "Au (∥ b)", "relative_intensity": 30, "raman_active": false, "kinetic_energy": "C 71%, O 28%", "motion": "stretches C–O antisymmetrically"}, {"frequency_cm-1": 1644, "symmetry": "Ag", "relative_intensity": null, "raman_active": true, "kinetic_energy": "H 94%", "motion": "bends H₂O groups"}, {"frequency_cm-1": 1647, "symmetry": "Au (∥ b)", "relative_intensity": 0, "raman_active": false, "kinetic_energy": "H 94%", "motion": "bends H₂O groups"}, {"frequency_cm-1": 1648, "symmetry": "Bg", "relative_intensity": null, "raman_active": true, "kinetic_energy": "H 95%", "motion": "bends H₂O groups"}, {"frequency_cm-1": 1653, "symmetry": "Bu (⊥ b)", "relative_intensity": 2, "raman_active": false, "kinetic_energy": "H 95%", "motion": "bends H₂O groups"}, {"frequency_cm-1": 1715, "symmetry": "Au (∥ b)", "relative_intensity": 6, "raman_active": false, "kinetic_energy": "H 93%", "motion": "bends H₂O groups"}, {"frequency_cm-1": 1718, "symmetry": "Ag", "relative_intensity": null, "raman_active": true, "kinetic_energy": "H 94%", "motion": "bends H₂O groups"}, {"frequency_cm-1": 3140, "symmetry": "Bu (⊥ b)", "relative_intensity": 86, "raman_active": false, "kinetic_energy": "H 93%", "motion": "stretches O–H"}, {"frequency_cm-1": 3147, "symmetry": "Bg", "relative_intensity": null, "raman_active": true, "kinetic_energy": "H 94%", "motion": "stretches O–H"}, {"frequency_cm-1": 3150, "symmetry": "Au (∥ b)", "relative_intensity": 12, "raman_active": false, "kinetic_energy": "H 94%", "motion": "stretches O–H"}, {"frequency_cm-1": 3159, "symmetry": "Ag", "relative_intensity": null, "raman_active": true, "kinetic_energy": "H 92%", "motion": "stretches O–H"}, {"frequency_cm-1": 3246, "symmetry": "Bu (⊥ b)", "relative_intensity": 20, "raman_active": false, "kinetic_energy": "H 94%", "motion": "stretches O–H"}, {"frequency_cm-1": 3250, "symmetry": "Bg", "relative_intensity": null, "raman_active": true, "kinetic_energy": "H 93%", "motion": "stretches O–H"}, {"frequency_cm-1": 3252, "symmetry": "Au (∥ b)", "relative_intensity": 82, "raman_active": false, "kinetic_energy": "H 93%", "motion": "stretches O–H"}, {"frequency_cm-1": 3253, "symmetry": "Ag", "relative_intensity": null, "raman_active": true, "kinetic_energy": "H 94%", "motion": "stretches O–H"}, {"frequency_cm-1": 3308, "symmetry": "Bu (⊥ b)", "relative_intensity": 43, "raman_active": false, "kinetic_energy": "H 92%", "motion": "stretches O–H antisymmetrically"}, {"frequency_cm-1": 3330, "symmetry": "Bg", "relative_intensity": null, "raman_active": true, "kinetic_energy": "H 92%", "motion": "stretches O–H antisymmetrically"}, {"frequency_cm-1": 3345, "symmetry": "Au (∥ b)", "relative_intensity": 74, "raman_active": false, "kinetic_energy": "H 96%", "motion": "stretches O–H symmetrically"}, {"frequency_cm-1": 3353, "symmetry": "Ag", "relative_intensity": null, "raman_active": true, "kinetic_energy": "H 96%", "motion": "stretches O–H symmetrically"}]}, "structure": {"cell": {"a": 11.743, "b": 13.552, "c": 7.032, "beta": 120.51}, "sites": [["K", "4e", 0, 0.1135, 0.25], ["K", "4e", 0, 0.8159, 0.25], ["K", "8f", 0.1448, 0.3506, 0.5434], ["H", "8f", 0.0689, 0.453, 0.8481], ["H", "8f", 0.1771, 0.0275, 0.6287], ["H", "8f", 0.2128, 0.0721, 0.0478], ["C", "8f", 0.1913, 0.3249, 0.1509], ["O", "4e", 0, 0.4998, 0.25], ["O", "8f", 0.1047, 0.2693, 0.1546], ["O", "8f", 0.1478, 0.041, 0.08], ["O", "8f", 0.1748, 0.3566, 0.9643], ["O", "8f", 0.2033, 0.1506, 0.6663]], "relaxed_in": "r²SCAN+rVV10", "starting_structure": "a measured one from the Crystallography Open Database"}, "ground_state": {"method": "r²SCAN+rVV10", "program": "dft", "energy_above_hull_meV_per_atom": 0, "magnetic_order": "none"}, "notes_on_the_results": {"notes": ["The second strongest line, at 3140 cm⁻¹, is 86% as strong as the strongest, so a small error could make them change places.", "The Born charges, as means over directions and each element's atoms, are 1.19 for K, 0.62 for H, 2.05 for C and −1.40 for O. A line's dipole needn't follow from the mean Born charges, since their principal values run from 0.24 to 1.37 for H, from 0.21 to 3.11 for C and from −2.58 to −0.79 for O.", "The lowest vibration at Γ, at 33 cm⁻¹, is too near zero to tell whether the crystal would distort."]}, "run_times": {"this_property": ["r²SCAN+rVV10 finite-difference Γ-point phonons with their ground state (42 atoms, 24 k-points): 7.3 min on 16 vCPUs (Intel Xeon).", "r²SCAN DFPT permittivity and Born charges with their ground state (42 atoms, 24 k-points, further k-points of its own for the field's response): 17 s on 16 vCPUs (AMD EPYC).", "Together these used 2.0 vCPU-hours."]}}